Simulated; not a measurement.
{"formula": "InSn3I8", "space_group": "R-3m", "property": "magnetic ground state among collinear orders", "method": {"name": "r²SCAN+rVV10", "program": "dft", "known_error": "On oxides and halides that come out as metals without a U in our tests, it told rightly whether a magnet has a net moment or is an antiferromagnet in 25 of 44, and gave moments to 32 of 38 that have no magnetic order. Its competing phases and elements may have used any of our builds. Put on one zero, their energies agreed within 0.13 meV per atom in nine of ten, but about one magnetic run in fifty ended in another state."}, "notes": ["The moments are spins alone, and a site's is that within a sphere whose radius is about 0.4 of its atom's shortest bond.", "A label such as I2 counts that element's sites, in the structure's order.", "The values with spin–orbit coupling rest on a further run, with no atom moved and the spins started along c. All the others leave it out.", "Without a U, r²SCAN+rVV10 can turn an insulating oxide or halide with moments into a metal.", "r²SCAN+rVV10 can give a metal moments that are too large, or that the real one lacks, and can choose the wrong order."], "caution": "Some of these results are doubtful; see the notes after them.", "structure": {"cell": {"a": 8.89, "c": 21.111}, "sites": [["In", "3a", 0, 0, 0], ["Sn", "9e", 0.5, 0, 0], ["I", "6c", 0, 0, 0.2449], ["I", "18h", 0.1644, 0.8356, 0.088]], "relaxed_in": "r²SCAN+rVV10", "starting_structure": "a calculated one from the Alexandria database"}, "values": {"magnetic_order": "antiferromagnetic", "kind_of_order_is_decided_in_this_method": true, "net_moment_μB_per_formula_unit": 0.0, "site_moments_μB": {"In": [0.26, -0.26], "I2": [0.06, -0.06]}, "with_spin_orbit": {"sizes_of_spin_moments_μB": {"In": 0.24}}, "without_it_on_the_same_k_points": {"sizes_of_spin_moments_μB": {"In": 0.24}}, "list_of_orders": [{"order": "spins opposed in 2/3 of the In–In pairs at 8.71 Å", "energy_meV_per_magnetic_atom": -13.0}, {"order": "the ground state's order (spins opposed in all of the In–In pairs at 8.71 Å)", "energy_meV_per_magnetic_atom": -12.4}, {"order": "spins opposed in 1/3 of the In–In pairs at 8.71 Å", "energy_meV_per_magnetic_atom": -5.7}, {"order": "parallel spins", "energy_meV_per_magnetic_atom": 0}]}, "ground_state": {"method": "r²SCAN+rVV10", "program": "dft", "energy_above_hull_meV_per_atom": 34}, "notes_on_the_results": {"notes": ["By their coarse meshes of k-points, the list's energies can be several meV off.", "The crystal's relaxation began in space group C2/m with 12 atoms in the primitive cell, and ended within 0.03 Å of the higher symmetry of space group R-3m.", "Spins are opposed in all of the In–In pairs at 8.71 Å and in none at 8.89 Å. The spins form alternating (001) layers, 7.0 Å apart.", "This is the lowest state found from five collinear starts. The list's distances and energies, per In, are from rougher runs with fewer k-points, on the structure relaxed from parallel spins. With the two compared states relaxed and with the full k-points, this state lies 16.7 meV per In below parallel spins. The order that is lowest in the list ends 1.6 meV per In above this one. The list leaves out the state without moments, which lies at +5.6.", "The ground state's Fermi level lies about 0.3 eV below a gap of about 1.2 eV, with 2 holes between them for every 24 atoms."]}}